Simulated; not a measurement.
{"formula": "CuSnOS", "space_group": "P4/nmm", "property": "Bader charges", "method": {"name": "r²SCAN+rVV10, with Bader's analysis of the density", "program": "our DFT code", "known_error": "In our tests on over 100 crystals, our DFT code's and VASP's mean charges of an element differed by 0.01 e in the median, and by about 0.3 e at most, in perchlorates, where our DFT code's match a calculation with all the electrons."}, "notes": ["A Bader charge is not an oxidation state: in a salt it's usually smaller, and in an alloy it also counts how the atoms share the space.", "Our own script averages the atoms' charges, and gives any maximum of the density on a bond between two like atoms of a non-metal or metalloid to those atoms.", "Electrons between the atoms, as in an electride, count as an atom's unless the density has a maximum there.", "The values leave out spin–orbit coupling."], "values": {"mean_charges_e": {"Cu": 0.69, "Sn": 1.37, "O": -1.34, "S": -0.72}, "mean_basin_volumes_Å3": {"Cu": 14.1, "Sn": 28.1, "O": 11.8, "S": 25.0}}, "structure": {"origin_choice": 2, "cell": {"a": 3.526, "c": 12.693}, "sites": [["Cu", "2c", 0.25, 0.25, 0.4201], ["Sn", "2c", 0.25, 0.25, 0.902], ["O", "2a", 0.75, 0.25, 0], ["S", "2c", 0.25, 0.25, 0.6015]], "relaxed_in": "r²SCAN+rVV10", "starting_structure": "a calculated one from the Open Quantum Materials Database"}, "ground_state": {"method": "r²SCAN+rVV10", "program": "our DFT code", "energy_above_hull_meV_per_atom": 359, "magnetic_order": "none"}, "run_times": {"this_property": ["Our DFT code, r²SCAN+rVV10 single point with Bader charges (8 atoms, 588 k-points): 20 s on 4 vCPUs (AMD EPYC)."]}}